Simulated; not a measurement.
{"formula": "MgPd5Cu2", "space_group": "I4/mmm", "property": "electric field gradients and quadrupole couplings", "method": {"name": "r²SCAN", "program": "our DFT code", "known_error": "In our tests on 74 crystals, 83 quadrupole couplings of various elements lay typically 10% from the measured ones, and within 25% four times in five, though small ones can be far off."}, "notes": ["The gradients are for atoms at rest. Vzz is the tensor's principal value of largest size. A coupling is the size of eQVzz/h, for the isotope's tabulated quadrupole moment Q (Stone, IAEA, INDC(NDS)-0833, 2021). A site's number counts its element's sites in the structure's order."], "caution": "Some of these results are doubtful; see the notes after them.", "values": {"sites": {"Mg": {"Vzz_1e21_V_per_m2": -0.23, "asymmetry": 0.0, "isotope": "25Mg", "quadrupole_coupling_size_MHz": 1.12, "highest_NQR_line_MHz": 0.335}, "Pd1": {"Vzz_1e21_V_per_m2": -0.91, "asymmetry": 0.0, "isotope": "105Pd", "quadrupole_coupling_size_MHz": 14.6, "highest_NQR_line_MHz": 4.38}, "Pd2": {"Vzz_1e21_V_per_m2": 5.07, "asymmetry": 0.21, "isotope": "105Pd", "quadrupole_coupling_size_MHz": 81.0, "highest_NQR_line_MHz": 24.1}, "Cu": {"Vzz_1e21_V_per_m2": 2.17, "asymmetry": 0.71, "Vzz_axis": "at right angles to c (towards a neighbouring Mg)", "isotope": "63Cu", "quadrupole_coupling_size_MHz": 11.5, "highest_NQR_line_MHz": 6.24}}}, "structure": {"cell": {"a": 5.603, "c": 7.236}, "sites": [["Mg", "2a", 0, 0, 0], ["Pd", "2b", 0, 0, 0.5], ["Pd", "8f", 0.25, 0.25, 0.25], ["Cu", "4c", 0, 0.5, 0]], "relaxed_in": "r²SCAN", "starting_structure": "a calculated one from the Alexandria database"}, "ground_state": {"method": "r²SCAN", "program": "our DFT code", "energy_above_hull_meV_per_atom": 35, "magnetic_order": "none"}, "notes_on_the_results": {"notes": ["By Löwdin's projections, Cu's d orbitals hold 9.79 electrons, and dxy + dx²−y² − (dxz + dyz)/2 − dz² is −0.01, with z along the axis of Vzz. These counts move charge from anions to cations, so they compare only between sites with like neighbours, and to about 0.03 electron. A positive imbalance makes Vzz more positive, but uneven p orbitals, which aren't counted, often outweigh it.", "The gradient at Pd1 and Pd2 is what is left of large parts that cancel. In our repeats of gradients over 0.3 × 10²¹ V/m² that passed our other checks, our DFT code's and VASP's sizes differed by over a quarter at 3 of 36 sites of Pd and 12 of 55 of Pt.", "At Mg, Pd1 and Pd2, a coarser mesh of k-points may change the gradient by up to a quarter, or by 0.04 × 10²¹ V/m² where it is small."]}, "run_times": {"this_property": ["Our DFT code, r²SCAN single point with electric field gradients (8 atoms, 15×15×15 k-mesh): 16 s on 16 vCPUs (AMD EPYC).", "Our DFT code, r²SCAN single point with electric field gradients (8 atoms, 1,536 k-points): 25 s on 4 vCPUs (AMD EPYC).", "Our DFT code, r²SCAN single point (8 atoms, 9×9×9 k-mesh): 23 s on 4 vCPUs (AMD EPYC).", "Together these used 7.5 vCPU-minutes."]}}